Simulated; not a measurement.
{"material": "Pmmn Cu₃Sn(100) on P-6m2 MoP(0001)", "family": "joints between two conductors", "design": {"substrate": "MoP", "film": "Cu3Sn", "fit": 1}, "method": "One abrupt interface between two stoichiometric slabs in vacuum, at 0 K, with the film strained to the substrate. Indices are on the axes of each space group's standard setting. Each crystal was relaxed beforehand in r²SCAN+rVV10 in VASP. The learned potential PET-MAD ranked its faces and endings, and with D3 chose the arrangement, and but for magnetic metals and some other magnets set the film's thinning and inner displacements and each slab's far face, which DFT holds as they are. r²SCAN+rVV10 in our DFT code (PAW, 480 eV, dipole correction) relaxed up to 6 Å on each side of the interface, and the same atoms of each slab alone, for up to three pairs of endings. The values are those of the pair with the highest work of separation less the cost of its two cuts, which is the potential's less what the bare slabs gain in DFT.", "check_against_measurements": {"summary": "The works were compared with published values for 30 pairs. The 6 pairs of solid elements, whose values rest on estimated surface energies, were 0.27 J/m² off (root mean square), but the 24 of a metal on a carbide, nitride or boride, mostly measured as liquid drops and then raised by 28% (the median by which the solid metals' calculated surface energies exceed their liquids' measured surface tensions), were 1.3 J/m² too high on average, and their differences hardly beat predicting none (1.15 against 1.26 J/m²). The work functions of 41 faces, nearly all of elements, were 0.31 eV off, and 0.11 eV too low on average. Works between other compounds, and the distance, are unchecked. About a fifth of the library was added after this comparison: most of its magnets, ordered alloys and semimetals, every crystal of over 24 atoms, and those with Pr, Nd or a noble gas.", "properties": {"work of separation": {"bar": "missed, with an error in a change of 1.18 J/m², against a bar of 0.45 and 1.44 for predicting no change", "least_change_taken_as_resolved": "1.45 J/m²"}, "contact potential": {"bar": "missed, with an error in a change of 0.41 eV, against a bar of 0.30 and 0.82 for predicting no change", "least_change_taken_as_resolved": "0.45 eV"}}}, "warnings": ["Nothing tests how far the two crystals would react in time, or whether this interface could be grown. Other faces, endings or oxygen contents can give very different values."], "substrate": {"formula": "MoP", "space_group": "P-6m2", "lattice_lengths_A": [3.229, 3.229, 3.18], "face": "(0001)", "cells_in_the_ending": 1, "outer_planes_before_relaxing": "Mo, P at 1.6 Å", "on_the_relaxed_bare_face": "each element's outermost atom lies at a depth of 0.0 Å for Mo and 1.4 Å for P", "bare_work_function_eV": 4.24}, "film": {"formula": "Cu3Sn", "space_group": "Pmmn", "lattice_lengths_A": [4.282, 5.459, 4.757], "face": "(100)", "cells_in_the_ending": 1, "outer_planes_before_relaxing": "Cu₃Sn, Cu₃Sn at 2.1 Å", "on_the_relaxed_bare_face": "each element's outermost atom lies at a depth of 0.0 Å for Sn and 0.3 Å for Cu", "note": "The lattice lengths are the unstrained crystal's, and the bare levels the strained film's.", "bare_work_function_eV": 4.73}, "fit": "2 cells of Cu₃Sn(100) on 6 of MoP(0001), with [010] along [1-100], in 54.2 Å² and 96 atoms; the film is strained by +2.5% and +1.8% in the plane and −1.7% along its normal", "values": {"work_of_separation_J_per_m2": 3.77, "shortest_distance_across_A": 2.54, "contact_potential_eV": 0.49}, "standard_errors": {}, "definitions": {"work_of_separation_J_per_m2": "The energy to part the interface into two relaxed slabs, with the film still strained.", "shortest_distance_across_A": "The shortest distance between an atom of the substrate and one of the film.", "contact_potential_eV": "The film's work function less the substrate's, on the bare faces that join."}, "search": ["the learned potential PET-MAD, with D3's dispersion, relaxed 32 placings of 2 pairs of endings, and has a work of separation of 4.02 J/m² for this one", "MoP ends, before relaxing and in one cell of its face, in Mo, P at 1.6 Å", "Cu₃Sn ends, before relaxing and in one cell of its face, in Cu₃Sn, Cu₃Sn at 2.1 Å"], "other_endings": [], "bonding": "shortest distance across 2.54 Å (Cu–Mo, the film's atom first); contacts within 1.17 times their covalent radii and 0.7 Å of both atoms' shortest: Cu–Mo 33.2 per nm² at 2.54–3.19 Å, Sn–Mo 11.1 per nm² at 2.65–3.21 Å", "structure": {"cell_A": [[0.0, 5.593, 0.0], [-9.688, 0.0, 0.0], [0.0, 0.0, 38.4]], "symbols": "P Mo P Mo P Mo P Mo P Mo P Mo P Mo P Mo P Mo P Mo P Mo P Mo P Mo P Mo P Mo P Mo P Mo P Mo P Mo P Mo P Mo P Mo P Mo P Mo Cu Cu Cu Sn Cu Cu Cu Sn Cu Cu Cu Sn Cu Cu Cu Sn Cu Cu Cu Sn Cu Cu Cu Sn Cu Cu Cu Sn Cu Cu Cu Sn Cu Cu Cu Sn Cu Cu Cu Sn Cu Cu Cu Sn Cu Cu Cu Sn", "substrate_atoms": 48, "positions_from_the_learned_potential_A": [[-6.46, 1.86, 7.23], [-6.46, 5.59, 8.82], [-6.46, 1.86, 10.4], [-6.46, 0.0, 12.0], [-6.45, 1.86, 13.59], [-6.46, 0.0, 15.17], [-6.4, 1.91, 16.82], [-6.59, 0.09, 18.28], [-8.07, 4.66, 7.23], [-8.07, 2.79, 8.82], [-8.07, 4.66, 10.4], [-8.07, 2.8, 12.0], [-8.07, 4.66, 13.6], [-8.07, 2.79, 15.17], [-8.07, 4.58, 16.82], [-8.08, 2.63, 18.31], [-3.23, 1.86, 7.23], [-3.23, 5.59, 8.82], [-3.23, 1.86, 10.4], [-3.23, 0.0, 12.0], [-3.23, 1.86, 13.59], [-3.23, 5.59, 15.18], [-3.23, 1.8, 16.85], [-3.23, 5.43, 18.32], [-4.84, 4.66, 7.23], [-4.84, 2.79, 8.82], [-4.84, 4.66, 10.4], [-4.84, 2.8, 12.0], [-4.84, 4.66, 13.6], [-4.83, 2.8, 15.17], [-4.89, 4.68, 16.83], [-4.72, 2.87, 18.32], [-9.69, 1.86, 7.23], [-0.0, 5.59, 8.82], [-9.69, 1.86, 10.4], [0.0, 0.0, 12.0], [-0.01, 1.87, 13.59], [-9.68, 0.0, 15.17], [-0.05, 1.91, 16.81], [-9.54, 0.09, 18.28], [-1.61, 4.66, 7.23], [-1.62, 2.79, 8.82], [-1.61, 4.66, 10.4], [-1.61, 2.8, 12.0], [-1.61, 4.66, 13.6], [-1.63, 2.8, 15.17], [-1.57, 4.69, 16.82], [-1.73, 2.88, 18.3], [-3.73, 5.05, 30.83], [-1.63, 0.98, 30.87], [-1.63, 3.54, 30.86], [-4.04, 2.26, 31.17], [-0.84, 2.26, 28.82], [-3.16, 0.93, 28.84], [-3.16, 3.58, 28.84], [-0.75, 5.05, 28.88], [-3.79, 5.05, 26.79], [-1.63, 0.89, 26.77], [-1.63, 3.62, 26.77], [-4.03, 2.26, 26.71], [-0.94, 2.25, 24.68], [-3.1, 0.81, 24.66], [-3.12, 3.69, 24.66], [-0.73, 5.03, 24.69], [-3.69, 5.09, 22.59], [-1.54, 0.89, 22.6], [-1.64, 3.46, 22.59], [-4.11, 2.25, 22.6], [-0.53, 2.09, 20.42], [-3.0, 1.21, 20.46], [-3.2, 3.6, 20.49], [-0.98, 4.89, 20.54], [-8.57, 5.05, 30.83], [-6.48, 0.98, 30.87], [-6.48, 3.54, 30.86], [-8.89, 2.26, 31.17], [-5.68, 2.26, 28.82], [-8.01, 0.93, 28.84], [-8.01, 3.58, 28.84], [-5.59, 5.05, 28.88], [-8.63, 5.05, 26.79], [-6.47, 0.89, 26.77], [-6.47, 3.62, 26.77], [-8.88, 2.26, 26.71], [-5.84, 2.27, 24.65], [-7.97, 0.81, 24.68], [-7.97, 3.73, 24.68], [-5.53, 5.06, 24.69], [-8.73, 5.1, 22.61], [-6.49, 0.81, 22.57], [-6.49, 3.7, 22.58], [-8.78, 2.31, 22.58], [-6.04, 2.22, 20.45], [-8.06, 0.86, 20.47], [-7.99, 3.99, 20.46], [-5.33, 5.03, 20.53]], "relaxed_positions_A": [[-6.46, 1.86, 7.23], [-6.46, 5.59, 8.82], [-6.46, 1.86, 10.4], [-6.46, 0.0, 12.0], [-6.45, 1.86, 13.59], [-6.47, 0.01, 15.18], [-6.4, 1.91, 16.82], [-6.6, 0.08, 18.27], [-8.07, 4.66, 7.23], [-8.07, 2.79, 8.82], [-8.07, 4.66, 10.4], [-8.07, 2.8, 12.0], [-8.07, 4.65, 13.6], [-8.08, 2.77, 15.17], [-8.07, 4.57, 16.8], [-8.1, 2.65, 18.3], [-3.23, 1.86, 7.23], [-3.23, 5.59, 8.82], [-3.23, 1.86, 10.4], [-3.23, 0.0, 12.0], [-3.23, 1.86, 13.59], [-3.23, 5.57, 15.18], [-3.23, 1.79, 16.82], [-3.22, 5.42, 18.31], [-4.84, 4.66, 7.23], [-4.84, 2.79, 8.82], [-4.84, 4.66, 10.4], [-4.84, 2.8, 12.0], [-4.85, 4.66, 13.59], [-4.83, 2.8, 15.18], [-4.9, 4.68, 16.82], [-4.72, 2.86, 18.3], [-9.69, 1.86, 7.23], [-0.0, 5.59, 8.82], [-9.69, 1.86, 10.4], [0.0, 0.0, 12.0], [-0.01, 1.87, 13.59], [-9.67, 0.01, 15.17], [-0.07, 1.9, 16.8], [-9.53, 0.08, 18.28], [-1.61, 4.66, 7.23], [-1.62, 2.79, 8.82], [-1.61, 4.66, 10.4], [-1.61, 2.8, 12.0], [-1.61, 4.66, 13.59], [-1.64, 2.8, 15.17], [-1.56, 4.69, 16.8], [-1.73, 2.86, 18.29], [-3.72, 5.09, 30.87], [-1.62, 1.01, 30.9], [-1.62, 3.57, 30.9], [-4.03, 2.29, 31.21], [-0.83, 2.29, 28.86], [-3.15, 0.96, 28.88], [-3.15, 3.62, 28.88], [-0.74, 5.09, 28.91], [-3.78, 5.09, 26.82], [-1.62, 0.92, 26.8], [-1.62, 3.65, 26.8], [-4.02, 2.29, 26.75], [-0.94, 2.28, 24.71], [-3.07, 0.83, 24.69], [-3.09, 3.72, 24.68], [-0.71, 5.07, 24.72], [-3.7, 5.1, 22.59], [-1.54, 0.91, 22.61], [-1.64, 3.49, 22.6], [-4.1, 2.26, 22.61], [-0.53, 2.11, 20.42], [-3.01, 1.2, 20.44], [-3.2, 3.6, 20.49], [-0.98, 4.9, 20.54], [-8.56, 5.09, 30.87], [-6.47, 1.01, 30.9], [-6.47, 3.57, 30.9], [-8.88, 2.29, 31.21], [-5.67, 2.29, 28.86], [-8.0, 0.96, 28.88], [-8.0, 3.62, 28.88], [-5.58, 5.09, 28.91], [-8.62, 5.09, 26.82], [-6.46, 0.92, 26.8], [-6.46, 3.65, 26.8], [-8.87, 2.29, 26.75], [-5.84, 2.31, 24.67], [-7.95, 0.82, 24.7], [-7.95, 3.76, 24.71], [-5.52, 5.1, 24.72], [-8.74, 5.13, 22.61], [-6.48, 0.83, 22.57], [-6.49, 3.76, 22.59], [-8.77, 2.34, 22.6], [-6.04, 2.28, 20.43], [-8.05, 0.89, 20.47], [-7.98, 4.0, 20.45], [-5.31, 5.08, 20.51]], "largest_force_eV_per_A": 0.014}, "run_times": ["structure search with the learned potential PET-MAD and D3 (96 atoms): 204 s on 16 vCPUs (AMD EPYC).", "r²SCAN+rVV10 relaxation of a slab in our DFT code, 3 runs (48 to 96 atoms): 39 to 217 s each on 16 vCPUs (AMD EPYC).", "r²SCAN+rVV10 single point of a slab in our DFT code, 3 runs (48 to 96 atoms): 38 to 272 s each on 16 vCPUs (AMD EPYC)."]}